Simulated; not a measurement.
{"material": "amorphous Sb₂₇Ge₁₇Te₅₀Se₆", "nominal_atomic_percent": {"Ge": 17.0, "Sb": 27.0, "Se": 6.0, "Te": 50.0}, "how_its_cells_were_made": "A learned potential (a NEP) cooled 6 melts of about 100 atoms (starting temperature 1200 K) at 0.7 to 6.3 K/ps, under 0.3 GPa, and another, PET-MAD, annealed them. VASP, in r²SCAN+rVV10 without spin, then relaxed each glass's atoms and volume at 0 K. The melts were cooled under a load, which was chosen to bring six trial glasses near their measured densities. So fast a quench leaves more disorder than a real glass has, and the composition may really crystallise or unmix.", "cell": "Number 1 of 6. One cell's values scatter about the glass's.", "atoms_in_the_cell": {"Ge": 17, "Sb": 26, "Se": 6, "Te": 49}, "structure": {"method": "A learned potential's quench, last relaxed in r²SCAN+rVV10 by our DFT code.", "cubic_cell_side_angstrom": 14.86, "positions_angstrom": {"Ge": [[1.02, 11.24, 7.82], [11.01, 14.57, 3.46], [1.53, 11.91, 14.44], [12.39, 7.46, 2.26], [7.3, 3.21, 6.25], [14.11, 9.43, 2.66], [11.78, 1.19, 1.64], [6.68, 10.5, 11.68], [0.45, 2.27, 11.46], [12.52, 9.11, 10.27], [1.92, 1.11, 0.02], [2.58, 9.48, 10.79], [13.55, 0.25, 0.04], [8.67, 13.79, 6.35], [11.87, 12.7, 7.0], [14.7, 4.96, 7.93], [1.9, 6.56, 1.39]], "Sb": [[9.3, 2.34, 9.34], [3.14, 3.51, 8.03], [4.85, 5.36, 4.29], [14.09, 4.17, 3.15], [6.85, 13.87, 13.79], [9.09, 1.03, 4.77], [0.87, 7.25, 6.85], [12.25, 4.63, 8.9], [8.14, 3.62, 13.29], [11.13, 1.71, 12.28], [9.96, 7.53, 12.8], [6.92, 11.34, 3.94], [13.51, 9.11, 13.89], [7.61, 6.83, 1.62], [9.53, 11.42, 5.27], [6.12, 8.78, 5.0], [5.02, 10.97, 8.33], [10.71, 13.0, 14.19], [8.73, 7.86, 8.95], [4.57, 2.18, 12.37], [9.65, 5.98, 5.39], [0.23, 0.43, 7.9], [7.2, 5.72, 11.56], [5.22, 13.64, 4.38], [5.15, 10.2, 0.51], [0.03, 12.97, 4.15]], "Se": [[9.36, 5.0, 10.26], [8.66, 12.33, 12.69], [13.49, 10.75, 11.91], [7.4, 11.26, 1.43], [6.92, 2.29, 8.49], [5.16, 7.98, 2.62]], "Te": [[9.89, 9.82, 10.71], [3.47, 6.61, 14.16], [2.43, 12.0, 10.1], [13.77, 12.65, 8.9], [14.23, 5.9, 0.78], [3.47, 6.31, 7.22], [5.73, 3.3, 14.73], [12.96, 1.95, 9.77], [3.67, 10.01, 6.03], [4.78, 12.05, 13.03], [7.07, 0.4, 2.95], [0.85, 3.09, 6.3], [6.88, 0.57, 11.45], [6.77, 8.6, 13.59], [12.9, 14.75, 5.37], [13.14, 6.39, 4.68], [12.1, 13.96, 11.91], [13.88, 10.48, 5.1], [1.93, 13.59, 6.17], [9.66, 0.79, 0.01], [7.7, 10.18, 7.5], [2.4, 9.15, 13.47], [0.32, 1.06, 2.07], [6.12, 13.89, 7.0], [9.2, 8.24, 3.59], [4.99, 8.65, 10.07], [10.7, 3.22, 6.96], [11.04, 7.61, 7.32], [9.8, 5.31, 0.05], [13.26, 2.72, 13.77], [1.01, 14.22, 13.13], [2.37, 0.71, 9.64], [12.63, 6.88, 11.94], [2.64, 4.46, 2.74], [4.22, 0.22, 0.9], [1.81, 8.81, 2.72], [10.8, 9.4, 14.74], [13.96, 11.5, 0.89], [10.02, 13.98, 8.54], [4.68, 2.73, 5.53], [4.76, 4.56, 10.83], [0.51, 8.54, 9.41], [2.02, 3.44, 13.81], [10.69, 12.12, 2.76], [11.37, 3.44, 2.96], [1.11, 4.7, 10.22], [7.18, 5.93, 6.81], [2.99, 12.69, 1.75], [7.24, 4.35, 2.88]]}}, "density": {"method": "The volume that VASP's r²SCAN+rVV10 gave after the learned potential's quench.", "known_error": "It was about 4% under the measured density in 32 chalcogenide glasses and films.", "g_per_cm3": 5.63}, "thermal_conductivity": {"method": "Calculated by the harmonic theory of Allen and Feldman, in r²SCAN+rVV10 without spin, by our plane-wave PAW DFT code. That relaxed the cell's atoms again at its volume, to 0.003 eV/Å, and found its force constants by perturbation theory, at 300 eV and Γ. They were interpolated to 4×4×4 wavevectors. The long-ranged forces of the Born charges are left out in this cell, and the levels there are smeared by 0.05 eV. A mode's diffusivity sums its couplings to the others by the heat flux, and we gave that sum's delta function a Gaussian's standard deviation of 0.29 meV, which is four spacings of the lower half of the modes. The modes have Bose–Einstein statistics, and the structure is frozen at every temperature. Anharmonicity, the long free paths of sound waves, any electrons' heat and a film's interfaces are left out.", "known_error": "It usually reads low, and it failed its check on changes. For about 35 chalcogenide glasses and films at room temperature, it gave a median of about 0.75 of the measured value, and 0.6 to 1.15 for eight in ten. Most bulk selenides read about 0.7, as did Ge₂Sb₂Te₅, the best-measured film, while one laboratory's films and two Te-rich glasses mostly read high. It followed the changes among bulk Ge–Ga–Se glasses, but among like tellurides it did worse than assuming none. Other temperatures are unchecked, and many such glasses soften or crystallise below 600 K.", "at_300_k_w_per_m_k": 0.149, "along_x_y_and_z_at_300_k_w_per_m_k": [0.156, 0.138, 0.152], "by_temperature_w_per_m_k": {"100 K": 0.14, "150 K": 0.145, "200 K": 0.147, "250 K": 0.148, "300 K": 0.149, "400 K": 0.149, "500 K": 0.15, "600 K": 0.15}, "notes_on_the_results": {"cautions": ["Its response to a field was very uneven, or off by over 10% by the program's estimate, so it was run again without the field."]}}, "notes_on_the_results": {"remarks": ["5 of the 6 melts showed Bragg peaks at first, and ended amorphous only when cooled again, faster."]}, "run_times": ["r²SCAN+rVV10 relaxation, perturbation theory with a field and Allen–Feldman sums in our DFT code (98 atoms): 1,173 s on 16 vCPUs (AMD EPYC).", "r²SCAN+rVV10 relaxation, perturbation theory and Allen–Feldman sums in our DFT code (98 atoms): 1,105 s on 16 vCPUs (AMD EPYC)."]}